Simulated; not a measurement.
{"formula": "PbTe", "space_group": "Fm-3m", "property": "the elastic constants, and the bulk, shear and Young's moduli", "method": {"name": "small strains, starting from the crystal as relaxed in revPBE+D3", "program": "our DFT code", "run_in": "revPBE+D3", "as_run": ["Our DFT code strained the relaxed crystal, in revPBE+D3."], "in_general": "The cell is strained slightly along each independent direction, its atoms are relaxed, and the elastic constants are read from the stresses, in the ground state's own method and magnetic order. The moduli are Hill's means for a dense polycrystal at 0 K. They say how a perfect crystal gives at first, and nothing of when it yields or breaks. Our DFT code, VASP or ABINIT gives the forces and stresses, and our own scripts fit the constants to them. Outside our DFT code they also relax the atoms, and they correct VASP's stress for its cutoff."}, "notes": ["Our DFT code strained the relaxed crystal, in revPBE+D3."], "caution": "Some of these results are doubtful; see the notes after them.", "values": {"bulk_modulus_in_GPa": 44, "shear_modulus_in_GPa": 27, "Young's_modulus_in_GPa": 68}, "structure": {"cell": {"a": 6.44}, "sites": [["Pb", "4a", 0, 0, 0], ["Te", "4b", 0.5, 0.5, 0.5]], "relaxed_in": "revPBE+D3", "starting_structure": "a measured one from the Crystallography Open Database"}, "notes_on_the_results": {"notes": ["Elastic constants in GPa (atoms relaxed under strains of about 1%): C₁₁ = 132, C₁₂ = −0.3, C₄₄ = 13.7.", "A polycrystal, by Hill's mean: bulk modulus 43.7 GPa, shear modulus 27.4 GPa, Young's modulus 67.9 GPa, Poisson's ratio 0.24. The crystal is so anisotropic that the mean is only a rough guide, since Reuss's and Voigt's bounds put the shear modulus between 20.1 and 34.6 GPa."]}, "run_times": {"this_calculation": ["Our DFT code, revPBE+D3 relaxation in a fixed cell for the elastic constants, 2 runs (2 atoms, 9×9×9 k-mesh, 1 step): 8 to 10 s each on 4 vCPUs (Intel Xeon)."]}}